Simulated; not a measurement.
{"formula": "C20H10Cl2N2", "space_group": "C2/c", "property": "effective masses", "method": {"name": "r²SCAN+rVV10 without spin–orbit coupling or phonons, as the bare bands' conductivity masses, averaged over each edge's carriers at 300 K", "program": "The DFT code and BoltzTraP2 26.3.1", "known_error": "We have no test on crystals of molecules or on bands as narrow as its electrons', whose masses depend strongly on the functional, and whose real carriers often hop as small polarons."}, "notes": ["A carrier's mass is the harmonic mean over directions.", "The distance to the next band is the least at one k-point, among the states within 0.1 eV of the edge.", "Values are capped at 50 mₑ. A heavier mass is only rough, and the interpolation's noise can make it far too light.", "Coordinates of k are in the reciprocal axes of the conventional cell."], "caution": "Some of these results are doubtful; see the notes after them.", "values": {"electron_mass_mₑ": 3.3, "electron_masses_by_direction_mₑ": {"at 15° from [101]": 2.1, "at 24° from a": 2.3, "along b": "over 50"}, "electron_density_of_states_mass_mₑ": 3.6, "effective_density_of_conduction_states_at_300_K_per_cm3": 1.7e+20, "conduction_bottom_at": "zone-boundary point k = (0.5, 0.5, 0)", "distance_to_the_next_conduction_band_eV": 0.0, "hole_mass_mₑ": 3.0, "hole_masses_by_direction_mₑ": {"at 14° from the normal to the bc plane": 2.1, "at 14° from c": 2.3, "along b": 9.9}, "hole_density_of_states_mass_mₑ": 6.3, "effective_density_of_valence_states_at_300_K_per_cm3": 4e+20, "valence_top_at": "zone-boundary point k = (0, 1, 0)", "distance_to_the_next_valence_band_eV": 0.0}, "structure": {"cell": {"a": 3.752, "b": 26.011, "c": 14.817, "beta": 95.67}, "sites": [["C", "8f", 0.0621, 0.1892, 0.2062], ["C", "8f", 0.0658, 0.0965, 0.2065], ["C", "8f", 0.0673, 0.0087, 0.2063], ["C", "8f", 0.0691, 0.0868, 0.7056], ["C", "8f", 0.1253, 0.1438, 0.1637], ["C", "8f", 0.1338, 0.0397, 0.6624], ["C", "8f", 0.1438, 0.1324, 0.6606], ["C", "8f", 0.1727, 0.4151, 0.4668], ["C", "8f", 0.2305, 0.3685, 0.424], ["C", "8f", 0.2389, 0.4605, 0.4233], ["H", "8f", 0.073, 0.4163, 0.533], ["H", "8f", 0.1063, 0.1692, 0.6924], ["H", "8f", 0.1761, 0.3324, 0.457], ["H", "8f", 0.1969, 0.4973, 0.4543], ["H", "8f", 0.2202, 0.1436, 0.097], ["N", "8f", 0.1329, 0.0522, 0.1644], ["Cl", "8f", 0.1394, 0.2464, 0.1525]], "relaxed_in": "r²SCAN+rVV10", "starting_structure": "a measured one from the Crystallography Open Database"}, "ground_state": {"method": "r²SCAN+rVV10", "program": "dft", "energy_above_hull_meV_per_atom": 284, "magnetic_order": "none"}, "notes_on_the_results": {"notes": ["Electrons, whose edge lies at the zone-boundary point k = (0.5, 0.5, 0): 2.06 mₑ at 15° from [101], 2.34 at 24° from a and 560 along b, with a harmonic mean of 3.28. Their density-of-states mass, with all bands and valleys, is 3.59 mₑ. At the edge's own wavevector, the next band lies 0.17 eV higher. Among the states within 0.1 eV of the edge, that vertical distance falls to zero.", "The valence band comes within 0.02 eV of its top at the zone-boundary point k = (0.5, 0.5, 0) too.", "HSE06 puts a band edge in another valley, so the masses may differ from these.", "The remaining notes are on the crystal's structure and ground state.", "Its volume ends 6% smaller than in the measured structure from which it began. The calculation leaves out thermal and zero-point expansion.", "In our tests on crystals of molecules, so narrow a gap in r²SCAN+rVV10 was typically 25 to 40% narrower than HSE06's, which may itself be too narrow."]}, "run_times": {"this_property": ["r²SCAN+rVV10 single point with band energies, 5 runs (68 atoms, 15 k-points): from 8 s (bands at 1 k-point) to 80 s (bands at 320 k-points) on 16 vCPUs (AMD EPYC), summing to 4.2 min.", "BoltzTraP2, band interpolation and Boltzmann transport (68 atoms, 7 bands, 238 irreducible k-points): 3 s on 4 vCPUs (AMD EPYC).", "Together these used 68 vCPU-minutes."]}}